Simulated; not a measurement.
{"material": "KNb₀.₅Sb₀.₅O₃/PbZr₀.₅Sn₀.₅O₃ on KNb₀.₅Sb₀.₅O₃(001)", "family": "junctions of perovskite oxides", "design": {"substrate": "KNb0.5Sb0.5O3", "face": "001", "first": "KNb0.5Sb0.5O3", "second": "PbZr0.5Sn0.5O3"}, "junction": "KNb₀.₅Sb₀.₅O₃/PbZr₀.₅Sn₀.₅O₃ on KNb₀.₅Sb₀.₅O₃(001)", "structure": "perovskite", "substrate": "KNb₀.₅Sb₀.₅O₃", "face": "(001)", "method": {"program": "dft", "version": "0.2.0 for most permittivities and relaxations of superlattices", "settings": "PAW at 520 eV. Each layer is relaxed in r²SCAN as a strained bulk crystal. Its band edges are those of a dielectric-dependent hybrid, which is PBE0 with its share of exact exchange set once to the inverse of the layer's electronic permittivity in r²SCAN. r²SCAN adds the shifts from a finer k-mesh and from spin–orbit coupling. The potentials at the atoms of an r²SCAN superlattice line up the two layers, whose middles are held while the interfaces relax, and the barriers are the mean of its two interfaces'."}, "check_against_measurements": {"summary": "The barrier for holes was compared with five measured junctions (Schafranek et al., 2011; Treske et al., 2015; Baniecki et al., 2017; Kim et al., 2019; Hoffmann et al., 2026), which are too few for a verdict. Two of the five are photoemission values that their authors think 0.3 and 0.4 eV too small, and two more junctions were left out since laboratories disagree. Its mean error was 0.58 eV in a value, more than the measured values' mean size of 0.34 eV, and 0.43 eV in a change between two junctions, which beats predicting no change (0.73 eV) only through one of the five. Two barriers calculated as 1.1 eV were measured as 0.16 and 0.30 eV, and one calculated as −0.54 eV as 0.15 eV. HSE06, which hadn't been chosen beforehand, did better on the same five, with 0.37 eV in a value and 0.16 eV in a change. The barrier for electrons did worse than predicting no change, with a mean error of 1.2 eV on six junctions, whose values were derived from valence offsets and gaps, or from tunnelling fits that their authors call underestimates (Kim et al., 2017 and 2019; Cho et al., 2021). Alloys and the gaps are unchecked.", "properties": {"barrier for holes": {"bar": "missed, with too few cases, an error in a change of 0.43 eV, against a bar of 0.35 and 0.73 for predicting no change, and an error in a value of 0.58 eV, against a bar of 0.17", "least_change_taken_as_resolved": "0.75 eV"}}, "failed": {"barrier for electrons": "an error in a change of 0.83 eV, against a bar of 0.13 and 0.27 for predicting no change"}}, "warnings": "An alloy is one small ordered cell, the interfaces are undoped, and the atoms don't vibrate. Whether a layer could be grown, or would relax its strain, separate or take another structure, is untested. Each bulk layer keeps a centre of inversion, so a ferroelectric is calculated unpolarised. The superlattice's free planes can polarise. In five junctions with a titanate, barring their moves in the plane changed the r²SCAN line-up by up to 0.05 eV. Relaxed in the DFT code's r²SCAN, eleven alloys' lattice constants lay from 0.1% below to 0.8% above the interpolated ones, so an alloy's strains can be out by that much. Two B cations in equal amounts are in rock-salt order, whose gap may be far from a random alloy's. The layers share an AO plane at one interface and a BO₂ plane at the other, and the barriers are the mean of the two. Those planes leave no charge even where the cations' valences differ, so any electron gas is left out.", "definitions": "The barrier for electrons is the second layer's conduction edge less the first's, and that for holes is the first's valence edge less the second's. Of the four methods, the last is the result, and the only one that the check against measurements speaks of. The substrate only sets the lattice in the plane. Strain is positive under tension, against a lattice that in an alloy is interpolated linearly between calculated ones.", "barriers_from_the_first_layer_into_the_second_eV": {"r²SCAN": {"electrons": 0.117, "holes": -0.466}, "HSE06": {"electrons": -0.013, "holes": -0.781}, "dielectric-dependent hybrid": {"electrons": -0.14, "holes": -0.988}, "that hybrid with spin–orbit coupling": {"electrons": -0.47, "holes": -0.972}}, "calculated_alignment": "straddling (type I)", "layers": [{"material": "KNb₀.₅Sb₀.₅O₃", "is_an_ordered_model_of_an_alloy": true, "strains_along_the_cell_vectors_in_the_plane_percent": [0.0, 0.0], "principal_strains_in_the_plane_percent": [0.0, 0.0], "strain_along_the_growth_percent": -0.08, "mean_bonds_A": {"Nb–O": 1.99, "Sb–O": 1.99}, "mean_B_O_B_angles_degrees": {"in the plane": 180.0, "across the plane": 180.0}, "electronic_permittivity_r2scan": 4.48, "share_of_exact_exchange": 0.223, "orbitals_of_the_edges_r2scan": {"valence": {"O 2p": 1.0}, "conduction": {"O 2s": 0.21, "O 2p": 0.127, "Nb 4d": 0.323, "Sb 5s": 0.334}}, "gap_eV": {"r²SCAN": 3.014, "HSE06": 4.036, "dielectric-dependent hybrid": 4.528, "that hybrid with spin–orbit coupling": 4.527}, "structure_before_relaxing_A": {"symbols": ["O", "O", "O", "O", "O", "O", "O", "O", "O", "O", "O", "O", "Nb", "Sb", "Sb", "Nb", "K", "K", "K", "K"], "cell": [[5.629, 0.0, 0.0], [0.0, 5.629, 0.0], [0.0, 0.0, 7.96]], "positions": [[1.266525, 1.547975, -0.199015], [4.081025, 1.266525, 0.199015], [1.547975, 4.362475, -0.199015], [4.362475, 4.081025, 0.199015], [0.281428, 0.0, 1.99], [2.533072, 2.8145, 1.99], [1.266525, 1.547975, 4.179015], [4.081025, 1.266525, 3.780985], [1.547975, 4.362475, 4.179015], [4.362475, 4.081025, 3.780985], [-0.281428, 0.0, 5.97], [3.095928, 2.8145, 5.97], [0.0, 0.0, 0.0], [2.8145, 2.8145, 0.0], [0.0, 0.0, 3.98], [2.8145, 2.8145, 3.98], [2.8145, 0.0, 1.99], [0.0, 2.8145, 1.99], [2.8145, 0.0, 5.97], [0.0, 2.8145, 5.97]]}, "structure_after_relaxing_A": {"symbols": ["O", "O", "O", "O", "O", "O", "O", "O", "O", "O", "O", "O", "Nb", "Sb", "Sb", "Nb", "K", "K", "K", "K"], "cell": [[5.629, 0.0, 0.0], [0.0, 5.629, 0.0], [-0.000185, 0.0, 7.95397]], "positions": [[1.407027, 1.407366, 7.953726], [4.221724, 1.407276, 0.000288], [1.40709, 4.221724, 7.953681], [4.221788, 4.221634, 0.000243], [0.000236, -7.3e-05, 1.988423], [2.814172, 2.814427, 1.988562], [1.407132, 1.407224, 3.977273], [4.22162, 1.407134, 3.976741], [1.407195, 4.221866, 3.977228], [4.221683, 4.221776, 3.976697], [5.628579, 7.3e-05, 5.965547], [2.814643, 2.814573, 5.965408], [0.0, -0.0, 0.0], [2.8145, 2.8145, 0.0], [-9.3e-05, -0.0, 3.976985], [2.814407, 2.8145, 3.976985], [2.814278, 0.000186, 1.988429], [0.000129, 2.814686, 1.988556], [2.814536, -0.000186, 5.965541], [-0.000314, 2.814314, 5.965414]]}}, {"material": "PbZr₀.₅Sn₀.₅O₃", "is_an_ordered_model_of_an_alloy": true, "strains_along_the_cell_vectors_in_the_plane_percent": [-2.98, -2.98], "principal_strains_in_the_plane_percent": [-2.98, -2.98], "strain_along_the_growth_percent": 3.13, "mean_bonds_A": {"Zr–O": 2.083, "Sn–O": 2.052}, "mean_B_O_B_angles_degrees": {"in the plane": 155.4, "across the plane": 167.8}, "electronic_permittivity_r2scan": 5.72, "share_of_exact_exchange": 0.175, "orbitals_of_the_edges_r2scan": {"valence": {"O 2p": 0.733, "Pb 6s": 0.249, "Pb 6p": 0.009}, "conduction": {"O 2s": 0.159, "O 2p": 0.046, "Zr 4d": 0.035, "Pb 6p": 0.748}}, "gap_eV": {"r²SCAN": 2.665, "HSE06": 3.241, "dielectric-dependent hybrid": 3.4, "that hybrid with spin–orbit coupling": 3.084}, "structure_before_relaxing_A": {"symbols": ["O", "O", "O", "O", "O", "O", "O", "O", "O", "O", "O", "O", "Zr", "Sn", "Sn", "Zr", "Pb", "Pb", "Pb", "Pb"], "cell": [[5.629, 0.0, 0.0], [0.0, 5.629, 0.0], [0.0, 0.0, 8.356403]], "positions": [[1.266525, 1.547975, -0.208891], [4.081025, 1.266525, 0.208891], [1.547975, 4.362475, -0.208891], [4.362475, 4.081025, 0.208891], [0.281475, 0.0, 2.089101], [2.533025, 2.8145, 2.089101], [1.547975, 1.266525, 4.387093], [4.362475, 1.547975, 3.96931], [1.266525, 4.081025, 4.387093], [4.081025, 4.362475, 3.96931], [-0.281475, 0.0, 6.267303], [3.095975, 2.8145, 6.267303], [0.0, 0.0, 0.0], [2.8145, 2.8145, 0.0], [0.0, 0.0, 4.178202], [2.8145, 2.8145, 4.178202], [2.8145, 0.0, 2.089101], [0.0, 2.8145, 2.089101], [2.8145, 0.0, 6.267303], [0.0, 2.8145, 6.267303]]}, "structure_after_relaxing_A": {"symbols": ["O", "O", "O", "O", "O", "O", "O", "O", "O", "O", "O", "O", "Zr", "Sn", "Sn", "Zr", "Pb", "Pb", "Pb", "Pb"], "cell": [[5.629, 0.0, 0.0], [0.0, 5.629, 0.0], [-0.034502, -0.050271, 8.462621]], "positions": [[1.083132, 1.672258, 8.453409], [3.917866, 1.126968, 0.15381], [1.676632, 4.451761, 8.308811], [4.511366, 3.90647, 0.009212], [0.155335, -0.168926, 2.127698], [2.641914, 2.958291, 2.103613], [1.679615, 1.066835, 4.240522], [4.508383, 1.662396, 4.077501], [1.086115, 3.916332, 4.38512], [3.914883, 4.511894, 4.222099], [5.439163, 0.118655, 6.334923], [2.952584, 2.620438, 6.359008], [-0.0, -0.0, 0.0], [2.8145, 2.8145, -0.0], [-0.017251, -0.025136, 4.23131], [2.797249, 2.789364, 4.23131], [2.754251, -0.067685, 2.135972], [0.042998, 2.857049, 2.095339], [2.840247, 0.017413, 6.326649], [-0.0775, 2.721679, 6.367282]]}}], "superlattice": {"thicknesses_A": {"KNb₀.₅Sb₀.₅O₃": 21.9, "PbZr₀.₅Sn₀.₅O₃": 27.5}, "atoms_held": [1, 3, 6, 8, 11, 14, 17, 20, 23, 26, 29, 31, 34, 36, 39, 42, 45, 48, 51, 53, 56, 59, 63, 66, 70, 73, 76, 79, 82, 85, 89, 92, 95, 98, 102, 105, 108, 111, 115, 118], "structure_before_relaxing_A": {"symbols": ["O", "O", "O", "O", "O", "O", "O", "O", "O", "O", "O", "O", "O", "O", "O", "O", "O", "O", "O", "O", "O", "O", "O", "O", "O", "O", "O", "O", "O", "O", "O", "O", "O", "Nb", "Nb", "Nb", "Sb", "Sb", "Sb", "Sb", "Sb", "Nb", "Nb", "Nb", "K", "K", "K", "K", "K", "K", "K", "K", "K", "K", "K", "O", "O", "O", "O", "O", "O", "O", "O", "O", "O", "O", "O", "O", "O", "O", "O", "O", "O", "O", "O", "O", "O", "O", "O", "O", "O", "O", "O", "O", "O", "O", "O", "O", "O", "O", "O", "O", "O", "O", "Zr", "Zr", "Zr", "Sn", "Sn", "Sn", "Sn", "Sn", "Sn", "Sn", "Zr", "Zr", "Zr", "Pb", "Pb", "Pb", "Pb", "Pb", "Pb", "Pb", "Pb", "Pb", "Pb", "Pb", "Pb", "Pb"], "cell": [[5.629, 0.0, 0.0], [0.0, 5.629, 0.0], [-0.11264, -0.163381, 49.376936]], "positions": [[1.294572, 1.243985, 49.376692], [1.407027, 1.407366, 7.953726], [1.406842, 1.407366, 15.907696], [4.221539, 1.407276, 7.954258], [4.221354, 1.407276, 15.908228], [1.294635, 4.058343, 49.376647], [1.40709, 4.221724, 7.953681], [1.406905, 4.221724, 15.907651], [4.221603, 4.221634, 7.954213], [4.221418, 4.221634, 15.908183], [0.000236, -7.3e-05, 1.988423], [5.1e-05, -7.3e-05, 9.942393], [-0.000134, -7.3e-05, 17.896363], [2.814172, 2.814427, 1.988562], [2.813987, 2.814427, 9.942532], [2.813802, 2.814427, 17.896502], [1.407132, 1.407224, 3.977273], [1.406947, 1.407224, 11.931243], [1.406762, 1.407224, 19.885213], [4.22162, 1.407134, 3.976741], [4.221435, 1.407134, 11.930711], [4.22125, 1.407134, 19.884681], [1.407195, 4.221866, 3.977228], [1.40701, 4.221866, 11.931198], [1.406825, 4.221866, 19.885168], [4.221683, 4.221776, 3.976697], [4.221498, 4.221776, 11.930667], [4.221313, 4.221776, 19.884637], [-0.000421, 7.3e-05, 5.965547], [-0.000606, 7.3e-05, 13.919517], [2.814643, 2.814573, 5.965408], [2.814458, 2.814573, 13.919378], [2.814273, 2.814573, 21.873348], [0.0, -0.0, 0.0], [-0.000185, -0.0, 7.95397], [-0.00037, -0.0, 15.90794], [2.814315, 2.8145, 7.95397], [2.81413, 2.8145, 15.90794], [-9.3e-05, -0.0, 3.976985], [-0.000278, -0.0, 11.930955], [-0.000463, -0.0, 19.884925], [2.814407, 2.8145, 3.976985], [2.814222, 2.8145, 11.930955], [2.814037, 2.8145, 19.884925], [2.814278, 0.000186, 1.988429], [2.814093, 0.000186, 9.942399], [2.813908, 0.000186, 17.896369], [0.000129, 2.814686, 1.988556], [-5.6e-05, 2.814686, 9.942526], [-0.000241, 2.814686, 17.896496], [2.814536, -0.000186, 5.965541], [2.814351, -0.000186, 13.919511], [-0.000314, 2.814314, 5.965414], [-0.000499, 2.814314, 13.919384], [-0.000684, 2.814314, 21.873354], [1.1085, 1.709962, 23.979861], [1.073998, 1.65969, 32.442482], [1.039496, 1.609419, 40.905103], [3.908732, 1.1144, 24.142883], [3.87423, 1.06413, 32.605504], [3.839728, 1.013858, 41.068125], [3.917866, 1.126968, 0.15381], [1.702, 4.489464, 23.835263], [1.667498, 4.439194, 32.297884], [1.632996, 4.388923, 40.760505], [4.502232, 3.893903, 23.998285], [4.46773, 3.843632, 32.460906], [4.433228, 3.79336, 40.923527], [4.511366, 3.90647, 0.009212], [0.146201, 5.447506, 26.116771], [0.111699, 5.397236, 34.579392], [0.077197, 5.346964, 43.042013], [2.63278, 2.945723, 26.092686], [2.598278, 2.895452, 34.555307], [2.563776, 2.845182, 43.017928], [1.670481, 1.054268, 28.229595], [1.635979, 1.003996, 36.692216], [1.601477, 0.953725, 45.154837], [4.499249, 1.649828, 28.066574], [4.464747, 1.599557, 36.529195], [4.430245, 1.549286, 44.991816], [1.076981, 3.903765, 28.374193], [1.042479, 3.853493, 36.836814], [1.007977, 3.803222, 45.299435], [3.905749, 4.499326, 28.211172], [3.871247, 4.449056, 36.673793], [3.836745, 4.398784, 45.136414], [5.464531, 0.156358, 21.861375], [5.430029, 0.106087, 30.323996], [5.395527, 0.055816, 38.786617], [5.361025, 0.005545, 47.249238], [2.94345, 2.60787, 30.348081], [2.908948, 2.5576, 38.810702], [2.874446, 2.507328, 47.273323], [-0.009134, -0.012568, 23.989073], [-0.043636, -0.062839, 32.451694], [-0.078138, -0.11311, 40.914315], [2.805366, 2.801932, 23.989073], [2.770864, 2.751661, 32.451694], [2.736362, 2.70139, 40.914315], [2.8145, 2.8145, 0.0], [-0.026385, -0.037704, 28.220383], [-0.060887, -0.087975, 36.683004], [-0.095389, -0.138246, 45.145625], [2.788115, 2.776796, 28.220383], [2.753613, 2.726525, 36.683004], [2.719111, 2.676254, 45.145625], [2.745117, -0.080253, 26.125045], [2.710615, 5.498476, 34.587666], [2.676113, 5.448206, 43.050287], [0.033864, 2.844481, 26.084412], [-0.000638, 2.79421, 34.547033], [-0.03514, 2.743939, 43.009654], [2.865615, 0.055116, 21.853101], [2.831113, 0.004845, 30.315722], [2.796611, -0.045426, 38.778343], [2.762109, -0.095697, 47.240964], [5.542366, 2.709112, 30.356355], [5.507864, 2.65884, 38.818976], [5.473362, 2.608569, 47.281597]]}, "structure_after_relaxing_A": {"symbols": ["O", "O", "O", "O", "O", "O", "O", "O", "O", "O", "O", "O", "O", "O", "O", "O", "O", "O", "O", "O", "O", "O", "O", "O", "O", "O", "O", "O", "O", "O", "O", "O", "O", "Nb", "Nb", "Nb", "Sb", "Sb", "Sb", "Sb", "Sb", "Nb", "Nb", "Nb", "K", "K", "K", "K", "K", "K", "K", "K", "K", "K", "K", "O", "O", "O", "O", "O", "O", "O", "O", "O", "O", "O", "O", "O", "O", "O", "O", "O", "O", "O", "O", "O", "O", "O", "O", "O", "O", "O", "O", "O", "O", "O", "O", "O", "O", "O", "O", "O", "O", "O", "Zr", "Zr", "Zr", "Sn", "Sn", "Sn", "Sn", "Sn", "Sn", "Sn", "Zr", "Zr", "Zr", "Pb", "Pb", "Pb", "Pb", "Pb", "Pb", "Pb", "Pb", "Pb", "Pb", "Pb", "Pb", "Pb"], "cell": [[5.629, 0.0, 0.0], [0.0, 5.629, 0.0], [-0.11264, -0.163381, 49.376936]], "positions": [[1.204471, 1.286679, 49.255706], [1.407027, 1.407366, 7.953726], [1.403692, 1.405301, 15.905938], [4.221539, 1.407276, 7.954258], [4.221348, 1.405075, 15.908961], [1.330452, 4.150305, 49.185019], [1.40709, 4.221724, 7.953681], [1.404163, 4.221981, 15.902095], [4.221603, 4.221634, 7.954213], [4.221444, 4.221675, 15.905832], [0.029083, -0.021433, 1.959553], [5.1e-05, -7.3e-05, 9.942393], [0.002005, -0.008817, 17.900156], [2.795462, 2.838903, 2.015271], [2.813987, 2.814427, 9.942532], [2.805177, 2.817948, 17.88858], [1.406372, 1.401635, 3.964425], [1.406947, 1.407224, 11.931243], [1.4159, 1.390566, 19.891195], [4.230845, 1.404905, 3.948994], [4.221435, 1.407134, 11.930711], [4.221589, 1.409672, 19.865682], [1.402631, 4.226591, 3.98014], [1.40701, 4.221866, 11.931198], [1.402221, 4.220034, 19.904977], [4.228045, 4.22984, 3.964346], [4.221498, 4.221776, 11.930667], [4.201887, 4.234781, 19.890269], [-0.002758, 0.004907, 5.965597], [-0.000606, 7.3e-05, 13.919517], [2.81867, 2.812212, 5.966669], [2.814458, 2.814573, 13.919378], [2.825422, 2.782185, 21.853684], [0.001989, 0.011391, -0.002675], [-0.000185, -0.0, 7.95397], [-0.000862, -0.001787, 15.900361], [2.814315, 2.8145, 7.95397], [2.81279, 2.813568, 15.906524], [0.002512, 0.001377, 3.980826], [-0.000278, 0.0, 11.930955], [-0.004332, -0.000351, 19.87989], [2.812849, 2.819451, 3.956391], [2.814222, 2.8145, 11.930955], [2.815142, 2.811061, 19.894213], [2.81801, 0.004366, 1.9775], [2.814093, 0.000186, 9.942399], [2.812335, -0.001479, 17.884956], [-0.002892, 2.816394, 1.97681], [-5.6e-05, 2.814686, 9.942526], [-0.000538, 2.813419, 17.888361], [2.816009, 0.001978, 5.963415], [2.814351, -0.000186, 13.919511], [-5.9e-05, 2.814903, 5.963431], [-0.000499, 2.814314, 13.919384], [0.002729, 2.818898, 21.903527], [1.151398, 1.668015, 24.052012], [1.073998, 1.65969, 32.442482], [1.040538, 1.606753, 40.911069], [3.907037, 1.124567, 24.006583], [3.87423, 1.06413, 32.605504], [3.839278, 1.011099, 41.066892], [4.177546, 1.307893, -0.041734], [1.718285, 4.506156, 23.870992], [1.667498, 4.439194, 32.297884], [1.631724, 4.386196, 40.774188], [4.455698, 3.944937, 24.063306], [4.46773, 3.843632, 32.460906], [4.433118, 3.792594, 40.927379], [4.325736, 4.180712, -0.121531], [0.142171, 5.459199, 26.119983], [0.111699, 5.397236, 34.579392], [0.068486, 5.347292, 43.053166], [2.641546, 2.947631, 26.103721], [2.598278, 2.895452, 34.555307], [2.570823, 2.828744, 43.022407], [1.674497, 1.05286, 28.231823], [1.635979, 1.003996, 36.692216], [1.621549, 0.925373, 45.162475], [4.50651, 1.659467, 28.080053], [4.464747, 1.599557, 36.529195], [4.447104, 1.553213, 45.051287], [1.076277, 3.906707, 28.366644], [1.042479, 3.853493, 36.836814], [0.978001, 3.765785, 45.284294], [3.900539, 4.50898, 28.217068], [3.871247, 4.449056, 36.673793], [3.824541, 4.406481, 45.151537], [5.59424, 0.010364, 21.851676], [5.436801, 0.102864, 30.325943], [5.395527, 0.055816, 38.786617], [5.413064, -0.070531, 47.2677], [2.939014, 2.617004, 30.350635], [2.908948, 2.5576, 38.810702], [2.812506, 2.55516, 47.253495], [-0.010884, -0.006031, 23.997157], [-0.043636, -0.062839, 32.451694], [-0.078686, -0.11374, 40.915924], [2.803044, 2.808584, 23.997788], [2.770864, 2.751661, 32.451694], [2.737548, 2.699266, 40.915025], [2.817662, 2.823451, -0.034296], [-0.027576, -0.033573, 28.223294], [-0.060887, -0.087975, 36.683004], [-0.090048, -0.14595, 45.161516], [2.790728, 2.777037, 28.223783], [2.753613, 2.726525, 36.683004], [2.721789, 2.669222, 45.1513], [2.740631, -0.084721, 26.118168], [2.710615, 5.498476, 34.587666], [2.677238, 5.450189, 43.049061], [0.04018, 2.851834, 26.079458], [-0.000638, 2.79421, 34.547033], [-0.033742, 2.745178, 43.016113], [2.815701, 0.006251, 22.002613], [2.827078, 0.000196, 30.311733], [2.796611, -0.045426, 38.778343], [2.769363, -0.104843, 47.267229], [5.545427, 2.712636, 30.352676], [5.507864, 2.65884, 38.818976], [5.497967, 2.649608, 47.279674]]}}, "run_times": ["r²SCAN relaxation of a strained layer in the DFT code, 4 runs (20 atoms): 25 to 65 s each on 16 vCPUs (AMD EPYC, Intel Xeon).", "r²SCAN bands and permittivity of a strained layer in the DFT code, 2 runs (20 atoms): 229 to 249 s each on 16 vCPUs (Intel Xeon).", "r²SCAN, HSE06, dielectric-dependent hybrid and spin–orbit levels of a strained layer in the DFT code, 2 runs (20 atoms): 136 to 268 s each on 16 vCPUs (AMD EPYC, Intel Xeon).", "r²SCAN relaxation of the superlattice (120 atoms): 369 s on 16 vCPUs (Intel Xeon)."]}